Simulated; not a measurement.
{"formula": "CsK2RuCl8", "space_group": "P2/m", "property": "magnetic ground state among collinear orders", "method": {"name": "r²SCAN+rVV10", "program": "dft", "known_error": "On oxides and halides that come out as metals without a U in our tests, it told rightly whether a magnet has a net moment or is an antiferromagnet in 25 of 44, and gave moments to 32 of 38 that have no magnetic order. Its competing phases and elements may have used any of our builds. Put on one zero, their energies agreed within 0.13 meV per atom in nine of ten, but about one magnetic run in fifty ended in another state."}, "notes": ["The moments are spins alone, and a site's is that within a sphere whose radius is about 0.4 of its atom's shortest bond. That holds only a third to three quarters of a 4d or 5d ion's spin.", "A label such as Cl2 counts that element's sites, in the structure's order.", "Without a U, r²SCAN+rVV10 can turn an insulating oxide or halide with moments into a metal.", "r²SCAN+rVV10 can give a metal moments that are too large, or that the real one lacks, and can choose the wrong order."], "caution": "Some of these results are doubtful; see the notes after them.", "structure": {"cell": {"a": 5.591, "b": 6.661, "c": 9.048, "beta": 107.14}, "sites": [["Cs", "1a", 0, 0, 0], ["K", "2n", 0.3475, 0.5, 0.6876], ["Ru", "1c", 0, 0, 0.5], ["Cl", "2m", 0.3501, 0, 0.7219], ["Cl", "2n", 0.2462, 0.5, 0.002], ["Cl", "4o", 0.1717, 0.2469, 0.3798]], "relaxed_in": "r²SCAN+rVV10", "starting_structure": "a calculated one from the Alexandria database"}, "values": {"magnetic_order": "ferrimagnetic", "kind_of_order_is_decided_in_this_method": false, "net_moment_μB_per_formula_unit": 0.07, "magnetisation_T": 0.003, "site_moments_μB": {"Ru": [1.31, -1.31], "Cl2": 0.03, "Cl3": [0.05, -0.05]}, "list_of_orders": [{"order": "the ground state's order (spins opposed in all of the Ru–Ru pairs at 5.59 Å, all at 6.66 Å and all at 9.05 Å)", "energy_meV_per_magnetic_atom": -21}, {"order": "spins opposed in all of the Ru–Ru pairs at 5.59 Å, none at 6.66 Å and none at 9.05 Å", "energy_meV_per_magnetic_atom": -19.7}, {"order": "spins opposed in all of the Ru–Ru pairs at 5.59 Å, all at 6.66 Å and none at 9.05 Å", "energy_meV_per_magnetic_atom": -18.7}, {"order": "spins opposed in all of the Ru–Ru pairs at 5.59 Å, none at 6.66 Å and all at 9.05 Å", "energy_meV_per_magnetic_atom": -13.7}, {"order": "parallel spins", "energy_meV_per_magnetic_atom": 0}]}, "ground_state": {"method": "r²SCAN+rVV10", "program": "dft", "energy_above_hull_meV_per_atom": 50}, "notes_on_the_results": {"notes": ["Another order lies about as low in the rougher runs, and the net moment is small, so the kind of order isn't decided.", "By their coarse meshes of k-points, the list's energies can be several meV off.", "The polarisation is averaged over about 0.1 eV, and is negative since it favours the minority spin.", "Spins are opposed in all of the Ru–Ru pairs at 5.59 Å and in all at 6.66 Å.", "This is the lowest state found from nine collinear starts. The list's distances and energies, per Ru, are from rougher runs with fewer k-points, on the structure relaxed from parallel spins. With the full k-points, and relaxed only where that promised a gain, this state lies 21 meV per Ru below parallel spins. Relaxing this order promised next to no gain, so its structure is the one to which the parallel start relaxed. The list leaves out further states, from −9.6 up.", "The ground state leaves out spin–orbit coupling, which is strong on Ru, and can change or remove the moments, and with them the order and any gap."]}}